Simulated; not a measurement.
{"series": "Core levels after adsorption of the methylaluminium chlorides on hydroxylated monoclinic HfO₂(-111), with 2.3 terminal OH and 2.3 bridging OH per nm²", "what_changes": "the number of Cl", "about": "These values are gathered from the members' own records, and the series may have further members that aren't given here. A pair of members is compared in the methods that have both. The methods disagree on it if two put it in opposite orders, each by more than any stated margin, and it's otherwise too close to tell if one is within that margin. Signs are counted likewise. A percentage is null where the mean size is within the margin. Agreement between methods doesn't show that they're right.", "quantities": [{"quantity": "Al 2p3/2 binding energy from the clean face's vacuum level, in eV", "methods_and_checks": ["Plane-wave PAW DFT in VASP 6.6.1, as the difference of total energies with and without a core hole, corrected on a surface for the hole's periodic images. Each functional takes the same structure, which r²SCAN+rVV10 in our DFT code relaxed, mostly from a learned potential's proposal. Each element's binding energies are tied to one measured line, so the functionals' agreement on their size shows little, and it's their changes between members that test them. The runs have a frozen core, and on our test molecules r²SCAN's 2p shifts of Al, Si, P and S were on average 6 to 7% larger than all-electron PySCF's, by up to 0.6 eV, and some metals' were off by as large a share or more. A small shift whose initial- and final-state parts nearly cancel can be off by a larger one. A member with unlike atoms of an element gives the sort that its note names. Unless the quantity names an element, that atom can be of another element from one member to the next, as the one that binds comes first. Outside metals each face has its own zero, its vacuum level, so a change of binding energy between faces includes that of their potentials, and spectra wouldn't show it as it stands. Members can differ in their site and coverage, and their own records have the known errors."], "members": [{"member": "AlMe3", "note": "2p3/2 of Al in AlMe3, bonded to 3 C, and to 2 O of the surface; its sort is unchecked against measurements", "r²SCAN": 78.25, "HSE06": 78.22, "PBEsol": 78.09}, {"member": "AlMe2Cl", "note": "2p3/2 of Al in AlMe2Cl, bonded to 2 C and Cl, and to O of the surface; its sort is unchecked against measurements", "r²SCAN": 78.14, "HSE06": 78.1, "PBEsol": 77.99}, {"member": "AlMeCl2", "note": "2p3/2 of Al in AlMeCl2, bonded to C and 2 Cl, and to 2 O of the surface; its sort is unchecked against measurements", "r²SCAN": 79.02, "HSE06": 79.0, "PBEsol": 78.81}, {"member": "AlCl3", "note": "2p3/2 of Al in AlCl3, bonded to 3 Cl, and to 2 O of the surface; its sort is unchecked against measurements", "r²SCAN": 79.61, "HSE06": 79.58, "PBEsol": 79.33}], "agreement": {"margin": 0.1, "all methods": {"on_each_member's_sign": {"agree": 4, "disagree": 0}, "on_each_pair's_order": {"agree": 5, "disagree": 0, "too_close_to_tell": 1}}, "HSE06 against r²SCAN": {"on_each_member's_sign": {"agree": 4, "disagree": 0}, "on_each_pair's_order": {"agree": 6, "disagree": 0}, "mean_difference": -0.03, "mean_absolute_difference_as_percent_of_the_mean_size": 0.0, "mean_absolute_difference_in_changes_between_members_as_percent_of_their_mean_size": 1.2}, "PBEsol against r²SCAN": {"on_each_member's_sign": {"agree": 4, "disagree": 0}, "on_each_pair's_order": {"agree": 5, "disagree": 0, "too_close_to_tell": 1}, "mean_difference": -0.2, "mean_absolute_difference_as_percent_of_the_mean_size": 0.3, "mean_absolute_difference_in_changes_between_members_as_percent_of_their_mean_size": 8.5}}}, {"quantity": "shift of the named atom's line from the free molecule's, in eV", "methods_and_checks": ["Plane-wave PAW DFT in VASP 6.6.1, as the difference of total energies with and without a core hole, corrected on a surface for the hole's periodic images. Each functional takes the same structure, which r²SCAN+rVV10 in our DFT code relaxed, mostly from a learned potential's proposal. Each element's binding energies are tied to one measured line, so the functionals' agreement on their size shows little, and it's their changes between members that test them. The runs have a frozen core, and on our test molecules r²SCAN's 2p shifts of Al, Si, P and S were on average 6 to 7% larger than all-electron PySCF's, by up to 0.6 eV, and some metals' were off by as large a share or more. A small shift whose initial- and final-state parts nearly cancel can be off by a larger one. A member with unlike atoms of an element gives the sort that its note names. Unless the quantity names an element, that atom can be of another element from one member to the next, as the one that binds comes first. Outside metals each face has its own zero, its vacuum level, so a change of binding energy between faces includes that of their potentials, and spectra wouldn't show it as it stands. Members can differ in their site and coverage, and their own records have the known errors."], "members": [{"member": "AlMe3", "note": "2p3/2 of Al in AlMe3, bonded to 3 C, and to 2 O of the surface; counted from free AlMe3's Al bonded to 3 C; its sort is unchecked against measurements", "r²SCAN": -1.09, "HSE06": -1.08, "PBEsol": -1.23}, {"member": "AlMe2Cl", "note": "2p3/2 of Al in AlMe2Cl, bonded to 2 C and Cl, and to O of the surface; counted from free AlMe2Cl's Al bonded to 2 C and Cl; its sort is unchecked against measurements", "r²SCAN": -2.31, "HSE06": -2.34, "PBEsol": -2.37}, {"member": "AlMeCl2", "note": "2p3/2 of Al in AlMeCl2, bonded to C and 2 Cl, and to 2 O of the surface; counted from free AlMeCl2's Al bonded to C and 2 Cl; its sort is unchecked against measurements", "r²SCAN": -2.52, "HSE06": -2.53, "PBEsol": -2.58}, {"member": "AlCl3", "note": "2p3/2 of Al in AlCl3, bonded to 3 Cl, and to 2 O of the surface; counted from free AlCl3's Al bonded to 3 Cl; its sort is unchecked against measurements", "r²SCAN": -3.03, "HSE06": -3.06, "PBEsol": -3.08}], "agreement": {"margin": 0.1, "all methods": {"on_each_member's_sign": {"agree": 4, "disagree": 0}, "on_each_pair's_order": {"agree": 6, "disagree": 0}}, "HSE06 against r²SCAN": {"on_each_member's_sign": {"agree": 4, "disagree": 0}, "on_each_pair's_order": {"agree": 6, "disagree": 0}, "mean_difference": -0.015, "mean_absolute_difference_as_percent_of_the_mean_size": 0.9, "mean_absolute_difference_in_changes_between_members_as_percent_of_their_mean_size": 2.3}, "PBEsol against r²SCAN": {"on_each_member's_sign": {"agree": 4, "disagree": 0}, "on_each_pair's_order": {"agree": 6, "disagree": 0}, "mean_difference": -0.0775, "mean_absolute_difference_as_percent_of_the_mean_size": 3.5, "mean_absolute_difference_in_changes_between_members_as_percent_of_their_mean_size": 4.5}}}, {"quantity": "C 1s binding energy from the clean face's vacuum level, in eV", "methods_and_checks": ["Plane-wave PAW DFT in VASP 6.6.1, as the difference of total energies with and without a core hole, corrected on a surface for the hole's periodic images. Each functional takes the same structure, which r²SCAN+rVV10 in our DFT code relaxed, mostly from a learned potential's proposal. Each element's binding energies are tied to one measured line, so the functionals' agreement on their size shows little, and it's their changes between members that test them. The runs have a frozen core, and on our test molecules r²SCAN's 2p shifts of Al, Si, P and S were on average 6 to 7% larger than all-electron PySCF's, by up to 0.6 eV, and some metals' were off by as large a share or more. A small shift whose initial- and final-state parts nearly cancel can be off by a larger one. A member with unlike atoms of an element gives the sort that its note names. Unless the quantity names an element, that atom can be of another element from one member to the next, as the one that binds comes first. Outside metals each face has its own zero, its vacuum level, so a change of binding energy between faces includes that of their potentials, and spectra wouldn't show it as it stands. Members can differ in their site and coverage, and their own records have the known errors."], "members": [{"member": "AlMe3", "note": "1s of C in AlMe3, bonded to 3 H and Al, and to Hf of the surface; its sort is unchecked against measurements", "r²SCAN": 288.13, "HSE06": 288.18, "PBEsol": 288.22}, {"member": "AlMe2Cl", "note": "1s of C in AlMe2Cl, bonded to 3 H and Al; the mean of 1 at 288.11 and 1 at 288.33 in r²SCAN; its sort is unchecked against measurements", "r²SCAN": 288.22, "HSE06": 288.27, "PBEsol": 288.28}, {"member": "AlMeCl2", "note": "1s of C in AlMeCl2, bonded to 3 H and Al; its sort is unchecked against measurements", "r²SCAN": 287.77, "HSE06": 287.83, "PBEsol": 287.91}], "agreement": {"margin": 0.1, "all methods": {"on_each_member's_sign": {"agree": 3, "disagree": 0}, "on_each_pair's_order": {"agree": 2, "disagree": 0, "too_close_to_tell": 1}}, "HSE06 against r²SCAN": {"on_each_member's_sign": {"agree": 3, "disagree": 0}, "on_each_pair's_order": {"agree": 2, "disagree": 0, "too_close_to_tell": 1}, "mean_difference": 0.0533, "mean_absolute_difference_as_percent_of_the_mean_size": 0.0, "mean_absolute_difference_in_changes_between_members_as_percent_of_their_mean_size": 2.2}, "PBEsol against r²SCAN": {"on_each_member's_sign": {"agree": 3, "disagree": 0}, "on_each_pair's_order": {"agree": 2, "disagree": 0, "too_close_to_tell": 1}, "mean_difference": 0.0967, "mean_absolute_difference_as_percent_of_the_mean_size": 0.0, "mean_absolute_difference_in_changes_between_members_as_percent_of_their_mean_size": 17.8}}}, {"quantity": "shift from the substrate's own line, of a surface atom that the species has changed, in eV", "methods_and_checks": ["Plane-wave PAW DFT in VASP 6.6.1, as the difference of total energies with and without a core hole, corrected on a surface for the hole's periodic images. Each functional takes the same structure, which r²SCAN+rVV10 in our DFT code relaxed, mostly from a learned potential's proposal. Each element's binding energies are tied to one measured line, so the functionals' agreement on their size shows little, and it's their changes between members that test them. The runs have a frozen core, and on our test molecules r²SCAN's 2p shifts of Al, Si, P and S were on average 6 to 7% larger than all-electron PySCF's, by up to 0.6 eV, and some metals' were off by as large a share or more. A small shift whose initial- and final-state parts nearly cancel can be off by a larger one. A member with unlike atoms of an element gives the sort that its note names. Unless the quantity names an element, that atom can be of another element from one member to the next, as the one that binds comes first. Outside metals each face has its own zero, its vacuum level, so a change of binding energy between faces includes that of their potentials, and spectra wouldn't show it as it stands. Members can differ in their site and coverage, and their own records have the known errors."], "members": [{"member": "AlMe3", "note": "4f7/2 of surface Hf bonded to 6 O and H, and to C of the species; its sort is unchecked against measurements", "r²SCAN": 0.02, "HSE06": 0.03, "PBEsol": 0.01}, {"member": "AlMe2Cl", "note": "4f7/2 of surface Hf bonded to 6 O, and to Cl of the species; its sort is unchecked against measurements", "r²SCAN": 0.12, "HSE06": 0.14, "PBEsol": 0.1}, {"member": "AlMeCl2", "note": "4f7/2 of surface Hf bonded to 6 O, and to Cl of the species; its sort is unchecked against measurements", "r²SCAN": 0.17, "HSE06": 0.18, "PBEsol": 0.15}, {"member": "AlCl3", "note": "4f7/2 of surface Hf bonded to 6 O, and to Cl of the species; its sort is unchecked against measurements", "r²SCAN": 0.22, "HSE06": 0.24, "PBEsol": 0.2}], "agreement": {"margin": 0.1, "all methods": {"on_each_member's_sign": {"agree": 2, "disagree": 0, "too_close_to_tell": 2}, "on_each_pair's_order": {"agree": 2, "disagree": 0, "too_close_to_tell": 4}}, "HSE06 against r²SCAN": {"on_each_member's_sign": {"agree": 3, "disagree": 0, "too_close_to_tell": 1}, "on_each_pair's_order": {"agree": 2, "disagree": 0, "too_close_to_tell": 4}, "mean_difference": 0.015, "mean_absolute_difference_as_percent_of_the_mean_size": 11.3, "mean_absolute_difference_in_changes_between_members_as_percent_of_their_mean_size": 6.2}, "PBEsol against r²SCAN": {"on_each_member's_sign": {"agree": 2, "disagree": 0, "too_close_to_tell": 2}, "on_each_pair's_order": {"agree": 2, "disagree": 0, "too_close_to_tell": 4}, "mean_difference": -0.0175, "mean_absolute_difference_as_percent_of_the_mean_size": 13.2, "mean_absolute_difference_in_changes_between_members_as_percent_of_their_mean_size": 4.6}}}, {"quantity": "Cl 2p3/2 binding energy from the clean face's vacuum level, in eV", "methods_and_checks": ["Plane-wave PAW DFT in VASP 6.6.1, as the difference of total energies with and without a core hole, corrected on a surface for the hole's periodic images. Each functional takes the same structure, which r²SCAN+rVV10 in our DFT code relaxed, mostly from a learned potential's proposal. Each element's binding energies are tied to one measured line, so the functionals' agreement on their size shows little, and it's their changes between members that test them. The runs have a frozen core, and on our test molecules r²SCAN's 2p shifts of Al, Si, P and S were on average 6 to 7% larger than all-electron PySCF's, by up to 0.6 eV, and some metals' were off by as large a share or more. A small shift whose initial- and final-state parts nearly cancel can be off by a larger one. A member with unlike atoms of an element gives the sort that its note names. Unless the quantity names an element, that atom can be of another element from one member to the next, as the one that binds comes first. Outside metals each face has its own zero, its vacuum level, so a change of binding energy between faces includes that of their potentials, and spectra wouldn't show it as it stands. Members can differ in their site and coverage, and their own records have the known errors."], "members": [{"member": "AlMe2Cl", "note": "2p3/2 of Cl in AlMe2Cl, bonded to Al, and to Hf of the surface; its sort is unchecked against measurements", "r²SCAN": 203.76, "HSE06": 203.74, "PBEsol": 203.73}, {"member": "AlMeCl2", "note": "2p3/2 of Cl in AlMeCl2, bonded to Al, and to Hf of the surface; the mean of 1 at 203.75 and 1 at 204.18 in r²SCAN; its sort is unchecked against measurements", "r²SCAN": 203.96, "HSE06": 203.96, "PBEsol": 203.97}, {"member": "AlCl3", "note": "2p3/2 of Cl in AlCl3, bonded to Al, and to Hf of the surface; its sort is unchecked against measurements", "r²SCAN": 203.82, "HSE06": 203.82, "PBEsol": 203.82}], "agreement": {"margin": 0.1, "all methods": {"on_each_member's_sign": {"agree": 3, "disagree": 0}, "on_each_pair's_order": {"agree": 2, "disagree": 0, "too_close_to_tell": 1}}, "HSE06 against r²SCAN": {"on_each_member's_sign": {"agree": 3, "disagree": 0}, "on_each_pair's_order": {"agree": 2, "disagree": 0, "too_close_to_tell": 1}, "mean_difference": -0.00667, "mean_absolute_difference_as_percent_of_the_mean_size": 0.0, "mean_absolute_difference_in_changes_between_members_as_percent_of_their_mean_size": 10.0}, "PBEsol against r²SCAN": {"on_each_member's_sign": {"agree": 3, "disagree": 0}, "on_each_pair's_order": {"agree": 2, "disagree": 0, "too_close_to_tell": 1}, "mean_difference": -0.00667, "mean_absolute_difference_as_percent_of_the_mean_size": 0.0, "mean_absolute_difference_in_changes_between_members_as_percent_of_their_mean_size": 20.0}}}]}